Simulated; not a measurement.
{"formula": "Ti3CuAl2C", "space_group": "Fd-3m", "property": "optical response and colour of a metal", "method": {"name": "r²SCAN", "program": "dft", "known_error": "In our tests on 21 metals, its reflectance near 633 nm missed the measured one by 4 percentage points in the median, but by 19 to 28 in copper, TiN and AuAl₂, and in an earlier test by 38 in VN."}, "notes": ["The spectrum is that of independent particles, without local fields or spin–orbit coupling. The free electrons' damping isn't calculated, but taken as 0.1 eV. The transitions between bands are smeared by 0.1 eV, and their lifetimes, which would smooth peaks and dips, are left out.", "A reflectance is a flat surface's at normal incidence, and the colour is that of its mirror reflection in daylight. They and ε are means over polarisations. The film is free-standing and has that mean ε, and the sunlight is AM1.5G. The sphere is far smaller than the wavelength, and a value for a range is a mean over photon energy. The dip is the lowest clear local minimum from 390 to 750 nm, and its place is only rough.", "The lowest plasmon is taken as the first energy at which ε₁ rises through zero with an ε₂ under 2, or under 5 if that zero is sharp. The strongest peak of energy loss can lie far higher. Over 8 eV ε₁ often grazes zero, so the plasmon can be many eV wide, and another zero could have counted. Its energy hasn't been tested against measurement."], "values": {"unscreened_plasma_energy_of_free_electrons_eV": 1.39, "lowest_plasmon_eV": 17.67, "interband_onset_eV": null, "reflectance_percent": {"450 nm": 47, "550 nm": 53, "633 nm": 53, "650 nm": 53}, "permittivity_at_633_nm": {"ε1": 2.2, "ε2": 21}, "dip_in_reflectance": {"wavelength_nm": 420, "reflectance_percent": 45}, "interband_ε2": {"0.5 eV": 61, "0.75 eV": 42, "1 eV": 32, "1.25 eV": 28, "1.5 eV": 28, "2 eV": 21, "3 eV": 15, "5 eV": 11}, "colour_CIELAB": {"L*": 77, "a*": 0, "b*": 6, "C*": 6}, "sunlight_absorbed_by_an_opaque_piece_percent": 46, "daylight_through_a_10_nm_film_percent": 24, "absorption_of_a_small_sphere_in_water_um2_per_um3": {"400 to 700 nm": 14, "700 to 1350 nm": 4.4}, "mean_interband_ε2_from_800_to_2500_nm": 36}, "structure": {"origin_choice": 2, "cell": {"a": 11.492}, "sites": [["Ti", "48f", 0.4403, 0.125, 0.125], ["Cu", "16c", 0, 0, 0], ["Al", "32e", 0.2083, 0.2083, 0.2083], ["C", "16d", 0.5, 0.5, 0.5]], "relaxed_in": "r²SCAN", "starting_structure": "a guess, made by putting other elements into another crystal's structure, and relaxing or resizing it with learned potentials"}, "ground_state": {"method": "r²SCAN", "program": "dft", "energy_above_hull_meV_per_atom": 0, "magnetic_order": "none"}, "notes_on_the_results": {"notes": ["The mean ε₁ first rises through zero at 2.39 eV, but with an ε₂ of 16 that is too damped to count as a plasmon. The lowest zero that is sharp, or has little loss, is the plasmon at 17.67 eV.", "Up to 8 eV, the mean ε₂ of the transitions between bands has a local peak of 14 at 5.6 eV. It is already over 1 at 0.3 eV, the lowest energy that is looked at, so no onset is given. A clear window, in which it stays under 1 just above the plasmon, is looked for only where the plasmon lies under 5 eV.", "Between 0.5 and 5 eV, a small sphere of it in water absorbs with its most prominent peak at 4.00 eV, where its cross-section for each volume is 42 μm² per μm³ and ε is 0.04 + 8.7i. The sphere's plasmon needs ε₁ near −3.5 and a small ε₂."]}, "run_times": {"this_property": ["r²SCAN single point with independent-particle optics (28 atoms, 6×6×6 k-mesh, 309 bands, k·p interpolation between the k-points): 3.7 min on 4 vCPUs (Intel Xeon)."]}}